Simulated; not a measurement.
{"formula": "Ba3Sc2O5Te", "space_group": "P4/mmm", "property": "band gap under pressure", "method": {"name": "r²SCAN, from cells of slightly less and more volume with the shape and atoms relaxed, at 0 K", "program": "dft", "known_error": "In our tests of r²SCAN on nine mostly stiff crystals without moments, the gap's dE/d ln V was on average 1.0 eV from the measured one and its dE/dP 7 meV per GPa, though a soft crystal's error per GPa can be many times that."}, "notes": ["The slopes leave out spin–orbit coupling, which can change them.", "The remaining notes are on the crystal's structure and ground state.", "The gap in r²SCAN is typically 20 to 30% too narrow, by our tests.", "With spin–orbit coupling a gap in r²SCAN is usually too narrow, so it needn't be nearer the real one than the gap without."], "caution": "Some of these results are doubtful; see the notes after them.", "structure": {"cell": {"a": 4.211, "c": 11.828}, "sites": [["Ba", "1a", 0, 0, 0], ["Ba", "2g", 0, 0, 0.3321], ["Sc", "2h", 0.5, 0.5, 0.1663], ["O", "1c", 0.5, 0.5, 0], ["O", "4i", 0, 0.5, 0.1886], ["Te", "1d", 0.5, 0.5, 0.5]], "relaxed_in": "r²SCAN", "starting_structure": "a calculated one, made by putting other elements into a structure from the Materials Project or the Crystallography Open Database and relaxing it with the learned potential PET-OMat"}, "values": {"gap_slope_with_pressure_meV_per_GPa": null, "gap_slope_with_log_volume_eV": null, "least_direct_gap_slope_with_log_volume_eV": -3.31, "hydrostatic_bulk_modulus_GPa": 76.6}, "ground_state": {"method": "r²SCAN", "program": "dft", "energy_above_hull_meV_per_atom": 0, "band_gap_eV": 2.27, "band_gap_with_spin_orbit_eV": 2.01, "magnetic_order": "none"}, "notes_on_the_results": {"notes": ["With 2% less and more volume (steps of 0.02 in ln V), and the shape and atoms relaxed, the pressure changes by +1.59 and −1.48 GPa, which is a bulk modulus of 76.6 GPa. Each 1% of volume changes a by 0.21% and c by 0.59%.", "The r²SCAN gap changes by +67 meV when squeezed and by −121 meV when stretched. Those make no single slope, as the bottom of the conduction bands moves to another k-point when squeezed. The squeezed side alone gives a dE/d ln V of −3.33 eV and the stretched side −6.06, and neither counts as a result.", "The least direct gap changes by +63 meV when squeezed and by −69 meV when stretched, so its dE/d ln V is −3.31 eV and its dE/dP is 43.2 meV per GPa."]}, "run_times": {"this_property": ["r²SCAN relaxation in a fixed cell, 5 runs (11 atoms, 196 k-points): from 7 s (1 step) to 11 s (4 steps) on 16 vCPUs (AMD EPYC), summing to 48 s.", "r²SCAN single point with band energies, 3 runs (11 atoms, 50 k-points, bands at 30 k-points): 9 to 11 s each on 4 vCPUs (AMD EPYC), summing to 31 s.", "Together these used 15 vCPU-minutes."]}}